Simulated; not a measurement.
{"formula": "LiPdGaF6", "space_group": "P-31c", "property": "phonon spectrum", "method": {"name": "harmonic phonons by finite displacements in r²SCAN", "program": "The DFT code for the forces and phonopy 4.13 for the interpolation, with our own scripts for the force constants and sums", "known_error": "In our tests of r²SCAN on magnetic insulators, mostly with a U, the highest optical frequency at Γ, without any longitudinal shift, was typically 1% from the measured one and at worst 35% (17 crystals), and the entropy, which lacks the spins' part, up to 22% too low (4)."}, "notes": ["The force constants are from frozen waves at 4 distinct wavevectors, on a superlattice that is at least 10 Å across.", "The LO–TO splitting is from Born charges and ε∞ found by perturbation theory with PBEsol+U, on the crystal as relaxed in PBEsol+U, with a U of 3.5 eV on Pd, so the longitudinal modes and the highest frequency are less sure than the rest.", "The sums over the modes are given whether or not the crystal survives to each temperature, and leave out anharmonicity, thermal expansion and the spins' part.", "An instability between the calculated wavevectors could be missed, as could a weak one to a uniform strain.", "The Debye temperature is that of a Debye spectrum with the same mean frequency, and can lie far from the usual one, which rests on the sound waves.", "The dispersion's lines are in the reciprocal axes of the conventional cell, and run from Γ up to the wave that doubles the primitive cell. A point with * is interpolated, which is least sure for the lowest branches, and can make a real mode imaginary. At ζ = 0 the longitudinal modes have their shift for that direction.", "The remaining notes are on the crystal's structure and ground state.", "r²SCAN can choose the wrong magnetic order, or give one to a crystal that really has none."], "caution": "The crystal's structure or ground state is in some doubt; see the notes after the results.", "values": {"has_imaginary_modes": false, "highest_frequency_cm-1": 581, "optical_frequencies_at_gamma_cm-1": [107, 107, 114, 114, 121, 137, 158, 171, 171, 171, 171, 180, 180, 195, 201, 226, 226, 234, 234, 249, 271, 281, 281, 284, 288, 290, 290, 334, 343, 343, 348, 354, 354, 367, 369, 386, 386, 390, 390, 412, 412, 417, 417, 471, 499, 499, 499, 499, 558, 560, 579], "frequencies_at_zone_boundary_cm-1": {"A": [59, 59, 59, 59, 81, 81, 151, 151, 151, 151, 155, 155, 176, 176, 176, 176, 200, 200, 231, 231, 231, 231, 259, 259, 285, 285, 285, 285, 293, 293, 348, 348, 348, 348, 356, 356, 372, 372, 388, 388, 388, 388, 415, 415, 415, 415, 499, 499, 499, 499, 559, 559, 581, 581], "M": [78, 80, 90, 107, 111, 116, 120, 124, 130, 135, 140, 145, 168, 177, 180, 190, 192, 214, 214, 237, 247, 257, 260, 260, 268, 278, 281, 291, 297, 303, 311, 311, 322, 323, 330, 350, 385, 386, 394, 407, 410, 417, 427, 434, 441, 450, 475, 477, 497, 500, 533, 553, 567, 569], "L": [91, 91, 100, 100, 110, 110, 113, 113, 130, 130, 144, 144, 170, 170, 187, 187, 205, 205, 228, 228, 251, 251, 261, 261, 271, 271, 288, 288, 300, 300, 314, 314, 316, 316, 343, 343, 388, 388, 398, 398, 413, 413, 425, 425, 453, 453, 475, 475, 499, 499, 548, 548, 563, 563]}, "dispersion_cm-1": {"(ζ, 0, 0)": {"ζ = 0": [0, 0, 0, 107, 107, 114, 115, 121, 137, 158, 171, 171, 171, 172, 180, 182, 195, 201, 226, 226, 234, 236, 249, 271, 281, 281, 284, 288, 290, 311, 334, 343, 343, 348, 354, 364, 367, 369, 386, 386, 390, 394, 412, 417, 417, 460, 471, 499, 499, 499, 558, 560, 578, 579], "ζ = 1/4*": [43, 67, 88, 93, 106, 110, 122, 130, 132, 145, 152, 155, 162, 175, 183, 184, 199, 206, 227, 236, 239, 241, 250, 263, 268, 280, 289, 289, 301, 302, 321, 322, 330, 341, 344, 349, 379, 383, 387, 396, 402, 410, 419, 424, 428, 456, 472, 493, 498, 500, 553, 557, 561, 575], "ζ = 1/2": [78, 80, 90, 107, 111, 116, 120, 124, 130, 135, 140, 145, 168, 177, 180, 190, 192, 214, 214, 237, 247, 257, 260, 260, 268, 278, 281, 291, 297, 303, 311, 311, 322, 323, 330, 350, 385, 386, 394, 407, 410, 417, 427, 434, 441, 450, 475, 477, 497, 500, 533, 553, 567, 569]}, "(ζ, ζ, 0)": {"ζ = 0": [0, 0, 0, 107, 107, 114, 115, 121, 137, 158, 171, 171, 171, 172, 180, 182, 195, 201, 226, 226, 234, 236, 249, 271, 281, 281, 284, 288, 290, 311, 334, 343, 343, 348, 354, 364, 367, 369, 386, 386, 390, 394, 412, 417, 417, 460, 471, 499, 499, 499, 558, 560, 578, 579], "ζ = 1/3*": [95, 95, 98, 104, 104, 115, 115, 122, 131, 132, 132, 142, 152, 162, 186, 186, 210, 210, 239, 239, 249, 257, 257, 260, 272, 272, 285, 290, 294, 294, 309, 309, 319, 319, 336, 346, 391, 394, 394, 411, 411, 414, 419, 419, 453, 456, 472, 472, 502, 502, 531, 561, 562, 562], "ζ = 1/2": [78, 80, 90, 107, 111, 116, 120, 124, 130, 135, 140, 145, 168, 177, 180, 190, 192, 214, 214, 237, 247, 257, 260, 260, 268, 278, 281, 291, 297, 303, 311, 311, 322, 323, 330, 350, 385, 386, 394, 407, 410, 417, 427, 434, 441, 450, 475, 477, 497, 500, 533, 553, 567, 569]}, "(0, 0, ζ)": {"ζ = 0": [0, 0, 0, 107, 107, 114, 114, 121, 147, 158, 171, 171, 171, 171, 180, 180, 195, 204, 226, 226, 234, 234, 249, 271, 281, 281, 284, 290, 290, 300, 343, 343, 348, 354, 354, 367, 369, 369, 386, 386, 390, 390, 412, 412, 417, 417, 499, 499, 499, 499, 558, 560, 578, 579], "ζ = 1/4*": [30, 30, 43, 86, 86, 109, 133, 133, 150, 158, 165, 165, 173, 173, 179, 179, 196, 203, 228, 228, 234, 234, 252, 267, 282, 282, 287, 288, 288, 298, 344, 344, 351, 352, 352, 362, 370, 371, 386, 386, 389, 389, 413, 413, 416, 416, 499, 499, 499, 499, 558, 559, 579, 580], "ζ = 1/2": [59, 59, 59, 59, 81, 81, 151, 151, 151, 151, 155, 155, 176, 176, 176, 176, 200, 200, 231, 231, 231, 231, 259, 259, 285, 285, 285, 285, 293, 293, 348, 348, 348, 348, 356, 356, 372, 372, 388, 388, 388, 388, 415, 415, 415, 415, 499, 499, 499, 499, 559, 559, 581, 581]}}, "density_of_states": {"bin_width_cm-1": 40, "percent_of_modes": [0, 3, 9, 11, 7, 7, 10, 11, 7, 7, 9, 4, 6, 4, 4]}, "mean_frequency_cm-1": 295, "mean_frequency_by_element_cm-1": {"Li": 372, "Pd": 160, "Ga": 257, "F": 312}, "debye_temperature_of_the_mean_frequency_K": 567, "widest_gap_cm-1": 0, "zero_point_energy_meV_per_atom": 54.9, "vibrational_free_energy_meV_per_atom": {"50 K": 55, "100 K": 53, "200 K": 43, "298 K": 24, "600 K": -71, "1000 K": -255}, "vibrational_entropy_J_per_K_mol_atoms": {"50 K": 1.3, "100 K": 5.3, "200 K": 14.3, "298 K": 21.9, "600 K": 37.7, "1000 K": 50.0}, "isochoric_heat_capacity_J_per_K_mol_atoms": {"50 K": 3.1, "100 K": 9.0, "200 K": 17.1, "298 K": 20.7, "600 K": 23.7, "1000 K": 24.5}, "isochoric_specific_heat_at_298_K_J_per_g_K": 0.626, "mean_on_site_force_constant_N_per_m": {"Li": 60, "Pd": 207, "Ga": 368, "F": 130}, "rms_displacement_along_one_axis_at_298_K_Å": {"Li": 0.119, "Pd": 0.075, "Ga": 0.077, "F": 0.102}, "rms_displacement_along_one_axis_at_0_K_Å": {"Li": 0.086, "Pd": 0.035, "Ga": 0.038, "F": 0.061}, "rms_displacement_by_axis_at_298_K_Å": {"Li": {"c": 0.14, "perpendicular to c": 0.107}, "Pd": {"c": 0.073, "perpendicular to c": 0.077}, "Ga": {"c": 0.082, "perpendicular to c": 0.075}, "F": {"c": 0.108, "perpendicular to c": 0.099}}}, "structure": {"cell": {"a": 5.056, "c": 9.228}, "sites": [["Li", "2c", "1/3", "2/3", 0.25], ["Pd", "2b", 0, 0, 0], ["Ga", "2d", "2/3", "1/3", 0.25], ["F", "12i", 0.0149, 0.3622, 0.6364]], "relaxed_in": "r²SCAN", "starting_structure": "a calculated one from the Materials Project"}, "ground_state": {"method": "r²SCAN", "program": "dft", "energy_above_hull_meV_per_atom": 0, "magnetic_order": "antiferromagnetic"}, "notes_on_the_results": {"notes": ["The optical frequencies at Γ are without the shift of the longitudinal modes, which takes none above the highest.", "The zone's boundary is listed only where a wave doubles the cell. The softest mode there has 41% of its kinetic energy on F, 33% on Pd and 24% on Ga, and moves the atoms mostly perpendicular to c.", "The spectrum has no gap wider than 6 cm⁻¹.", "The forces are those of its calculated antiferromagnetic order at 0 K.", "The remaining notes are on the crystal's structure and ground state.", "Without a U, the gap in r²SCAN of a compound with moments on an open d shell can be several times too narrow."]}, "run_times": {"this_property": ["r²SCAN single point (18 atoms, 96 k-points, spin-polarised): 32 s on 4 vCPUs (AMD EPYC).", "r²SCAN single point, 47 runs (spin-polarised): from 16 s (18 atoms, 96 k-points) to 44 s (36 atoms, 48 k-points) on 16 vCPUs (AMD EPYC), summing to 24 min.", "PBEsol+U single point (18 atoms, 48 k-points, spin-polarised): 11 s on 4 vCPUs (AMD EPYC).", "PBEsol+U single point (18 atoms, 256 k-points, spin-polarised): 11 s on 16 vCPUs (AMD EPYC).", "PBEsol+U relaxation (18 atoms, 48 k-points, spin-polarised, 5 steps): 10 s on 16 vCPUs (AMD EPYC).", "PBEsol+U single point with band energies, 2 runs (18 atoms, 256 k-points, spin-polarised): 17 s (bands at 73 k-points) and 17 s (bands at 67 k-points) on 16 vCPUs (AMD EPYC).", "PBEsol+U DFPT permittivity and Born charges with their ground state (18 atoms, 75 k-points, further k-points of its own for the field's response, spin-polarised): 24 s on 16 vCPUs (AMD EPYC).", "phonopy, phonon spectrum and thermal properties from given force constants (18 atoms): 13 s on 4 vCPUs (Intel Xeon).", "phonopy, phonon density of states from given force constants (18 atoms): 6 s on 4 vCPUs (Intel Xeon).", "phonopy, phonon dispersion from given force constants (18 atoms): 2 s on 4 vCPUs (Intel Xeon).", "Together these used 6.8 vCPU-hours."]}}